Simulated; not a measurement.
{"formula": "Na2Cu(NO3)4", "space_group": "P2_1/c", "property": "orbital make-up of the electronic states", "method": {"name": "r²SCAN+U (U = 3 eV on Cu), with Löwdin's projections of the states", "program": "our DFT code", "known_error": "In our tests on eleven compounds of Cr to Ni, VASP's U, which acts on other orbitals than our DFT code's, gave the d states 1 to 9 points more of the valence edge, in one made the lowest empty state another band's, and moved the d states' centre up by up to 0.4 eV and the anion's p down by up to 0.6 in the five where those were compared, while another choice of orbitals often changes a share by 10 to 60% of itself."}, "notes": ["Our DFT code projects the states on free atoms' orbitals, made orthogonal by Löwdin's method, and our own script averages over energy, so counts and shares are approximate.", "A shell's centre is the mean energy of the middle 80% of its filled states, over all its element's atoms, and its marks are the means around their 10% and 90% points. Its count includes its share of the bonds, so a formally empty shell has one too.", "What a shell has below the lowest energy that is counted, as in the 2s bands of N, O and F, is left out, so its count can be short.", "Energies are from the valence-band top, and states are counted down to −12 eV. A shell may have gaps between its marks, so its centre is a mean and needn't be a level. Weight in a distant band can pull a mark far out, and the centre too.", "The U lowers the filled states of the shell that it acts on and raises the empty ones, so these figures depend on its size.", "The shares of the highest filled and the lowest empty state are means over any states that are degenerate with them. Those within 0.3 eV can differ, since a flatter band nearby can outweigh that state.", "The rest of the states lies in shells that aren't named, such as most elements' outer s, or in no orbital, as between the atoms. Most metals' empty p shells aren't projected on, so their neighbours' counts and shares take in part of that weight.", "The remaining notes are on the crystal's structure and ground state.", "In our tests on ten oxides and oxychlorides of divalent Cu, the gap in r²SCAN with a U missed measured ones by 0.4 eV on average, and was from 1.0 too narrow to 0.4 too wide.", "r²SCAN+U can choose the wrong magnetic order, or give one to a crystal that really has none."], "caution": "The crystal's structure or ground state is in some doubt; see the notes after the results.", "values": {"filled_shells": {"Cu 3d": {"electrons_per_atom": 9.2, "centre_eV": -3.43, "lower_mark_eV": -5.3, "upper_mark_eV": -1.9}, "N 2p": {"electrons_per_atom": 1.8, "centre_eV": -8.03, "lower_mark_eV": -8.5, "upper_mark_eV": -7.5}, "O 2p": {"electrons_per_atom": 4.5, "centre_eV": -3.48, "lower_mark_eV": -8.6, "upper_mark_eV": -0.8}}, "shares_within_0.3_eV_of_the_valence_band_top_percent": {"O 2p": 88, "Cu 3d": 11, "the rest": 1}, "shares_within_0.3_eV_of_the_conduction_band_bottom_percent": {"Cu 3d": 64, "O 2p": 32, "the rest": 4}, "shares_of_the_highest_filled_state_percent": {"O 2p": 89, "Cu 3d": 10, "the rest": 1}, "shares_of_the_lowest_empty_state_percent": {"Cu 3d": 65, "O 2p": 30, "the rest": 4}, "other_spins_edge_below_the_valence_band_top_eV": 0.41, "other_spins_edge_above_the_conduction_band_bottom_eV": 1.49, "top_and_bottom_have_opposite_spins": true}, "structure": {"cell": {"a": 6.988, "b": 7.692, "c": 8.954, "beta": 91.09}, "sites": [["Na", "4e", 0.2782, 0.0624, 0.3859], ["Cu", "2a", 0, 0, 0], ["N", "4e", 0.1432, 0.1017, 0.728], ["N", "4e", 0.3035, 0.7117, 0.5605], ["O", "4e", 0.0464, 0.5255, 0.1901], ["O", "4e", 0.1509, 0.1459, 0.8675], ["O", "4e", 0.1676, 0.701, 0.462], ["O", "4e", 0.2347, 0.1908, 0.6406], ["O", "4e", 0.3227, 0.5955, 0.6542], ["O", "4e", 0.4088, 0.6594, 0.0547]], "relaxed_in": "r²SCAN+U (U = 3 eV on Cu)", "starting_structure": "a calculated one from the Materials Project"}, "ground_state": {"method": "r²SCAN+U", "program": "our DFT code", "energy_above_hull_meV_per_atom": 0, "magnetic_order": "ferromagnetic", "kind_of_order_is_decided_in_this_method": false}, "notes_on_the_results": {"notes": ["The remaining notes are on the crystal's structure and ground state.", "The magnetic order is undecided, since the lowest states are too close to rank with confidence.", "The gap depends on the order: in r²SCAN+U and on the same k-points, another state, with opposed spins and no net moment, has a gap that is 0.07 eV wider.", "The electrons with a U may settle in several states, and this is the lowest that a search found in this cell."]}, "run_times": {"this_property": ["Our DFT code, r²SCAN+U single point with density of states (38 atoms, 48 k-points, 448-point k-mesh for the density of states, spin-polarised): 4.2 min on 16 vCPUs (AMD EPYC)."]}}